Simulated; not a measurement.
{"formula": "LiGdF4", "space_group": "I4_1/a", "property": "the electronic and static permittivities, Born charges and optical vibrations at Γ", "method": {"name": "the dielectric response, starting from the crystal as relaxed in B3LYP", "program": "our DFT code", "run_in": "B3LYP", "as_run": ["Our DFT code calculated the response to a field and the vibrations at Γ by perturbation theory in B3LYP, for the relaxed crystal, in its magnetic order. The force constants come from a coarser k-mesh than usual, on which soft polar vibrations come out too soft."], "by_quantity": ["birefringence: B3LYP, of the electrons alone, at long wavelengths; in size", "refractive index: B3LYP, of the electrons alone, at long wavelengths"], "in_general": "Perturbation theory gives the electronic permittivity and, except in most magnets, the Born charges. Where it can't take the ground state's functional, another stands in. Harmonic vibrations give the ions' part. Against measurements, r²SCAN's electronic permittivity was typically 5% off (HSE06's 2%), at worst 31% high or 66% low, and the top frequency 3%. Across 120 crystals, r²SCAN's static permittivity was typically 4% off below 20, and 21% above. Our DFT code gives the electrons' response and force constants. A repeat uses VASP. Our own scripts take slopes where runs give only forces or Berry phases, impose symmetry and sum rules, find the modes, and apply Gonze and Lee's formulas."}, "notes": ["Our DFT code calculated the response to a field and the vibrations at Γ by perturbation theory in B3LYP, for the relaxed crystal, in its magnetic order. The force constants come from a coarser k-mesh than usual, on which soft polar vibrations come out too soft."], "structure": {"origin_choice": 2, "cell": {"a": 5.257, "c": 11.069}, "sites": [["Li", "4a", 0, 0.25, 0.125], ["Gd", "4b", 0, 0.25, 0.625], ["F", "16f", 0.1596, 0.0295, 0.7955]], "relaxed_in": "B3LYP", "starting_structure": "a calculated one, made by putting other elements into a structure from the Materials Project or the Crystallography Open Database and relaxing it with the learned potential PET-OMat"}, "values": {"electronic_permittivity": 2.22, "static_permittivity": 7.9, "refractive_index": 1.49, "birefringence": 0.034, "lowest_optical_vibration_at_Γ_in_cm⁻¹": 122, "highest_vibration_at_Γ_without_the_longitudinal_shift_in_cm⁻¹": 431, "highest_vibration_at_Γ_with_the_longitudinal_shift_in_cm⁻¹": 548}, "notes_on_the_results": {"notes": ["Electronic permittivity ε∞, with the ions held: 2.19 in the plane of a and b and 2.29 along c, with a mean of 2.22. Well below the gap and above the vibrations, the mean gives a refractive index of 1.490, and the birefringence is 0.034, with the higher index for a field along c.", "Born charges in e, as means over directions: Li +1.11, Gd +3.63, F −1.18 (principal values −1.62, −1.19 and −0.74).", "Static permittivity, with the ions free and the cell held: 7.85 in the plane of a and b and 8.14 along c, with a mean of 7.95. Of the 5.73 that the ions add to the mean, 1.75 comes from the vibration at 138 cm⁻¹ (kinetic energy 89% F), 1.21 from that at 197 cm⁻¹ (79% F and 21% Gd) and 0.99 from that at 261 cm⁻¹ (78% F and 17% Gd). The polar vibrations' mean frequency, weighted by what each adds and taken over inverse squares, is 193 cm⁻¹.", "Optical vibrations at Γ, without the longitudinal shift, run from 122 to 431 cm⁻¹, and number 33. The lowest one's kinetic energy is 74% Gd and 24% F, and the highest one's 73% Li and 27% F. With the field that a long polar wave brings, the highest frequency in any direction is 548 cm⁻¹, and that vibration's kinetic energy is 59% Li and 36% F."]}, "run_times": {"this_calculation": ["Our DFT code, B3LYP DFPT Γ-point phonons with their ground state (12 atoms, 32 k-points, spin-polarised): 19 min on 16 vCPUs (AMD EPYC).", "Our DFT code, B3LYP single point (12 atoms, 16 k-points, spin-polarised): 15 s on 16 vCPUs (AMD EPYC).", "Our DFT code, B3LYP DFPT permittivity and Born charges with their ground state (12 atoms, 16 k-points, spin-polarised): 1.7 min on 16 vCPUs (AMD EPYC).", "Together these used 5.6 vCPU-hours."]}}